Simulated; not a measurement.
{"material": "amorphous Fe₆₈B₁₇Ti₁₅", "nominal_atomic_percent": {"B": 17.0, "Fe": 68.0, "Ti": 15.0}, "how_its_cells_were_made": "The learned potential PET-OMat-S 1.0 cooled 4 melts of about 100 atoms (starting temperature 2600 to 2800 K) at 70 to 78 K/ps, with its pressure corrected to DFT's, to 45% of their starting temperature, and then to 300 K in a few ps. VASP, in r²SCAN at one k-point, with collinear spin from a ferromagnetic start, then relaxed each glass's atoms and volume at 0 K. So fast a quench leaves more disorder than a real glass has, and the composition may really crystallise or unmix.", "cell": "Number 2 of 4. One cell's values scatter about the glass's.", "atoms_in_the_cell": {"B": 18, "Fe": 70, "Ti": 15}, "structure": {"method": "A learned potential's quench, relaxed in r²SCAN by VASP.", "cubic_cell_side_angstrom": 10.537, "positions_angstrom": {"B": [[3.51, 1.29, 4.2], [6.39, 7.84, 0.26], [5.56, 2.75, 9.49], [10.33, 1.46, 1.25], [6.87, 2.16, 6.05], [0.25, 1.08, 5.64], [1.56, 3.9, 6.02], [9.1, 1.88, 8.35], [7.11, 3.89, 3.16], [4.13, 0.85, 7.8], [4.9, 6.92, 3.53], [6.12, 10.25, 9.2], [1.63, 2.9, 8.97], [2.68, 6.61, 1.3], [3.4, 7.9, 0.19], [9.83, 7.78, 5.39], [9.79, 7.61, 7.13], [2.12, 1.41, 3.01]], "Fe": [[2.16, 0.83, 8.8], [2.41, 6.0, 5.84], [3.53, 7.99, 4.69], [6.07, 8.2, 5.29], [2.97, 2.6, 7.31], [1.11, 10.23, 2.03], [2.9, 6.04, 9.76], [8.79, 5.98, 8.11], [2.24, 10.09, 4.06], [0.73, 5.79, 1.92], [1.26, 4.68, 4.11], [1.1, 3.23, 2.33], [7.03, 0.07, 4.88], [10.34, 9.87, 4.78], [3.1, 5.92, 3.32], [1.22, 8.16, 6.29], [0.11, 10.14, 10.41], [5.62, 3.43, 7.39], [3.16, 4.54, 1.28], [8.34, 3.44, 7.08], [5.78, 10.14, 6.96], [1.83, 4.65, 7.87], [6.39, 1.14, 0.09], [0.03, 1.43, 3.49], [9.8, 3.51, 0.83], [8.25, 10.31, 8.61], [2.63, 9.85, 0.17], [7.96, 7.14, 1.48], [9.63, 5.9, 0.02], [10.13, 4.07, 8.7], [9.54, 8.15, 9.29], [5.07, 9.29, 0.3], [10.15, 3.2, 5.16], [9.07, 0.09, 2.34], [1.8, 8.78, 8.65], [6.47, 5.68, 7.67], [2.05, 1.85, 0.64], [10.01, 8.35, 1.71], [1.23, 4.46, 10.39], [8.16, 2.21, 4.29], [4.67, 10.14, 4.47], [7.95, 6.77, 5.87], [7.96, 2.38, 1.86], [1.2, 7.69, 0.3], [1.85, 2.17, 4.97], [4.79, 1.61, 6.05], [6.66, 0.44, 2.36], [5.17, 4.68, 3.25], [7.46, 4.86, 1.38], [6.96, 6.24, 3.52], [9.22, 4.2, 3.1], [8.78, 1.12, 6.4], [4.14, 9.54, 8.68], [3.5, 3.42, 9.6], [7.51, 4.45, 5.18], [4.25, 1.14, 9.86], [3.29, 8.47, 2.29], [9.45, 6.4, 3.66], [3.42, 3.02, 3.0], [7.26, 6.29, 9.92], [3.65, 3.85, 5.29], [0.1, 1.92, 9.71], [6.82, 1.55, 8.16], [8.63, 1.23, 10.45], [8.44, 9.12, 6.42], [4.92, 7.15, 9.35], [0.69, 6.58, 8.46], [0.47, 2.35, 7.23], [4.04, 5.26, 7.74], [5.37, 4.8, 9.79]], "Ti": [[5.17, 5.78, 5.48], [5.68, 2.22, 3.94], [5.44, 3.13, 1.26], [10.29, 5.54, 6.09], [1.07, 7.64, 3.83], [0.0, 10.29, 7.69], [7.89, 9.45, 0.44], [4.06, 0.54, 1.99], [5.02, 6.37, 1.28], [2.53, 10.52, 6.37], [7.76, 3.59, 9.66], [3.85, 7.79, 7.12], [8.36, 8.6, 3.79], [6.82, 8.19, 8.22], [5.87, 8.71, 2.62]]}}, "density": {"method": "The volume that VASP's r²SCAN gave after the learned potential's quench.", "known_error": "Against 31 measured amorphous metals it was 3% high on average, and its root-mean-square error in a change was 9%.", "g_per_cm3": 6.84}}